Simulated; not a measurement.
{"step": "Ru(tmm)(CO)3* → Ru(CH2C(CH)CH2)(CO)3* + H*", "covered_by": "CH3*, 10 in the cell, or 6.2 a nm²", "abbreviations": {"tmm": "trimethylenemethane, C4H6"}, "face": "RuAl(100)", "about": "Part of a network of reactions for the thermal atomic layer deposition of RuAl on itself. The slab was cut from the crystal at rev-vdW-DF2's lattice (a = 2.993 Å), and is 8.8 Å thick, with its lowest 57% of atoms held and Al outermost. In rev-vdW-DF2 it had the lowest surface energy of 8 endings of 5 low-index faces that aren't polar, each in its smallest cell, at chemical potentials midway between those of the film's equilibria with its two neighbouring solids. In rev-vdW-DF2's tests of this slab with Cl, CO and an adatom, a finer k-mesh than the energies' moved an energy of adsorption by up to 0.02 eV (0.9%), a wider cell (where the site was the same) by 0.02 eV (0.9%), and more held layers by 0.02 eV (1.2%), where the percentages are of those energies' mean size.", "method": "Plane-wave PAW DFT in our DFT code. rev-vdW-DF2 made the structures and vibrations, from starts that learned potentials proposed, and r²SCAN+rVV10, optB88-vdW and RPBE are single points on those structures. optB88-vdW is close kin to rev-vdW-DF2, so their agreement shows little. RPBE has no dispersion, so it binds large fragments too weakly, to the slab and to each other. A star marks what is adsorbed. Energies are electronic, with no zero-point energy unless they say so. PET-MAD ran with D3 dispersion. The slab is Al72Ru54, with its lowest 72 atoms held, in a cell of 1.61 nm² by 27.5 Å, with a dipole correction. Its k-mesh is 2×2 shifted for structures and 3×3 for energies, which are extrapolated from a Gaussian smearing of 0.2 eV. Each energy had a search for lower electronic states. rev-vdW-DF2's also tested for a magnet, and the other methods have spin only where it found one. In a bond or a structure the slab's atoms are marked (s) and the layer's (l), and z is from the slab's highest atom under the layer alone. Atoms count as bonded within 1.22 times the sum of their covalent radii plus 0.1 Å, and hollows of different stacking aren't told apart. Wavenumbers are with the slab held still, so by the reduced mass the stretch of a bond to one of its atoms is too low, by up to about half where that atom is much the lighter. The layer is held still too, so the stretch of a heavy atom's bond to one of its light atoms can be several times too low. The layer's copies are spectators, and whatever the equation names is added to them. Every structure has that same count, which stay whole on the slab but are arranged anew, and its energy is taken against the layer alone, as its own search arranged it, which needn't be the lowest way. What is added can squeeze the spectators into the rest of a small cell, which can cost more than on a wide face at this coverage. Only a metal atom that is added, bare or in a complex, may bond to spectators, and not if one of its ligands is their like. Any other bond to one counts as another species, and so as another step. Whether such a layer would form, or last at a process's temperature, isn't tested here. Each reactant and product is at its lowest found, in a cell of its own with the whole layer. But Ru(tmm)(CO)3* was sought by landing the free molecule, so a lower form may lie behind a barrier. A path may pass through such a form, and the values still count from the given one.", "the_layer_alone_in_rev-vdW-DF2": {"copies_by_their_bonds": {"C to 1 Al": 10}}, "search": "The learned potential PET-MAD began 18 scans and 40 guesses with the bonds half made, tried tops in 112 further arrangements of the spectators, and refined the lowest. DFT tried 3 of its lowest paths, and a lower one may exist. Moves between sites, of the spectators too, are taken to be faster than the step.", "known_errors": ["Against 15 barriers of small molecules on Ru, Rh, Ir and NiAl, derived from measurements (three are those of functionals that match molecular beams, one of them RPBE), the mean absolute error was 0.41 eV (46% of the mean size) in rev-vdW-DF2, 0.50 (55%) in r²SCAN+rVV10, 0.35 (39%) in optB88-vdW and 0.16 (18%) in RPBE. On average rev-vdW-DF2 put the 7 from the gas 0.56 eV (77%) too low, the 5 splittings on the surface 0.29 eV (31%) too low and the 3 recombinations 0.28 eV (22%) too high. In rev-vdW-DF2, 29 differences between them of over 0.2 eV (0.87 on average) were 58% off, and 86% had the right sign. So rev-vdW-DF2 missed our pass mark (0.2 eV and 25%, with differences under 50% off and 85% right in sign). RPBE met it. Trends between faces are barely tested. No measured case had a halogen, a precursor or a large ligand, or was on Mo or a silicide.", "In all 26 whole reactions that were checked against tabulated enthalpies (of metal halides, carbonyls and RuO₄), all four methods put the way from the gaseous precursor to the film too far uphill, by a mean 1.6 to 1.9 eV a molecule (47% to 57% of the mean size). Their spread doesn't show this error, and how it's shared among the steps is unknown.", "That check is of clean faces. Among spectators only two values were checked, water's binding among O on Ru and CO's barrier to burning among O on Rh (with 0.44 of a layer, against the measured 0.5), and the mean absolute error was 0.18 eV (20% of the mean size) in rev-vdW-DF2, 0.33 (37%) in r²SCAN+rVV10, 0.18 (21%) in optB88-vdW and 0.27 (30%) in RPBE. These are too few for a pass.", "A lower arrangement may exist. A fragment that is no step's reactant has seldom had such a start.", "Of 161 random states and tops on covered faces, a search twice as long from another seed found one lower by over 0.1 eV for 29 (18%), by 1.12 eV at most, and only a higher one for 25. It found one for 1 of the 2 that had none.", "In 14 random cases with no spin in the narrower cells, VASP's r²SCAN+rVV10 gave the saddles' heights over their two ends within 0.008 eV of this program's on average (1.0% of their mean size), and 0.04 eV at worst."], "outcome": "The top is a saddle that was converged on DFT's forces, with a negative curvature along its mode. DFT relaxations from its two sides gave the structures before and after it. Those could stop at 0.05 eV/Å, so either may be a shelf and no true minimum.", "top_above_the_reactants_eV": {"covered": {"rev-vdW-DF2": 1.8, "r²SCAN+rVV10": 2.07, "optB88-vdW": 1.82, "RPBE": 2.58, "range": "0.78 eV, 38% of their mean size (0.27 eV without RPBE)"}, "clean": {"r²SCAN+rVV10": 1.33, "optB88-vdW": 1.34, "RPBE": 1.46}}, "top_above_the_free_molecule_eV": {"covered": {"rev-vdW-DF2": 1.18, "r²SCAN+rVV10": 1.25, "optB88-vdW": 0.99, "RPBE": 3.12, "range": "2.13 eV, 130% of their mean size (0.26 eV without RPBE)", "signs": "agree"}, "clean": {"r²SCAN+rVV10": -0.2, "optB88-vdW": -0.37, "RPBE": 1.2}}, "rise_of_the_top_from_the_clean_face_eV": {"r²SCAN+rVV10": 1.45, "optB88-vdW": 1.36, "RPBE": 1.92, "signs": "agree"}, "rates": {"about": "By transition-state theory, at kT/h over the highest in free energy of the top and the two sides, with no tunnelling, diffusion or count of equivalent paths. Where two fragments meet, a constant is per site, and is to be multiplied by both coverages. The adsorbate's atoms vibrate harmonically on a rigid slab, with imaginary modes and those under 50 cm⁻¹ raised to that, which understates the entropy of what is loosely bound. They leave out the layer's own vibrations and the entropy of its arrangements. The products apart have no energy here, so no rise to them is counted.", "°C": [200, 300, 400], "forward": {"rev-vdW-DF2_zero_point_change_to_the_top_eV": -0.22, "rev-vdW-DF2_prefactor_over_the_top_at_300_°C_per_s": "1.2e+13", "log10_rate_constant_per_s": {"rev-vdW-DF2": [-3.8, -0.8, 1.3], "r²SCAN+rVV10": [-6.7, -3.2, -0.7], "optB88-vdW": [-4.0, -1.0, 1.2], "RPBE": [-12.2, -7.7, -4.5], "range": [8.4, 6.9, 5.8], "range_without_RPBE": [2.9, 2.4, 2.0]}}, "from_the_gas": {"about": "Of an ideal gas that is trapped at every collision, and then either leaves or takes this step, on 15 sites a nm². It assumes a free way to where the path begins, which may be a ready hole in the layer, so the real chance may be orders of magnitude lower.", "collisions_per_site_and_s_at_10_Pa": [5200.0, 4700.0, 4400.0], "log10_chance_per_collision_if_the_way_in_is_free": {"rev-vdW-DF2": [-15.7, -13.6, -12.1], "r²SCAN+rVV10": [-16.4, -14.2, -12.7], "optB88-vdW": [-13.7, -12.0, -10.7], "RPBE": [-36.4, -30.7, -26.7], "range": [22.7, 18.7, 16.0], "range_without_RPBE": [2.7, 2.2, 2.0]}}}, "in_rev-vdW-DF2": {"apart": {"Ru(tmm)(CO)3*": "O to 1 Al"}, "along_the_path": {"before": {"eV_against_the_top_on_the_structures_mesh": -0.99, "parting_C6–H7_Å": 1.1, "bonded": "C to 1 Al (×2)"}, "top": {"eV_against_the_top_on_the_structures_mesh": 0.0, "parting_C6–H7_Å": 1.75, "bonded": "C to 1 Al (×2)"}, "after": {"eV_against_the_top_on_the_structures_mesh": -0.79, "parting_C6–H7_Å": 2.63, "bonded": "C to 1 Al (×4); H to 1 Al"}}, "at_the_top": {"bonds_to_the_slab_Å": {"C6–Al(s)": [2.02], "C9–Al(s)": [2.06]}, "own_bonds_Å": {"Ru1–C2": 2.27, "Ru1–C5": 2.24, "C2–C5": 1.43, "Ru1–C6": 2.29, "C5–C6": 1.45, "Ru1–H7": 1.67, "C5–C9": 1.47, "Ru1–C12": 1.97, "C12–O13": 1.15, "Ru1–C14": 1.9, "C14–O15": 1.15, "Ru1–C16": 1.92, "C16–O17": 1.15}, "bader_charge_e": -1.35, "bader_charges_e": {"Ru1": 0.78, "C2": -0.23, "C5": -0.09, "C6": -0.71, "C9": -0.56, "C12": 0.93, "O13": -1.11, "C14": 0.94, "O15": -1.11, "C16": 0.95, "O17": -1.11}, "work_function_eV": {"the_layer_alone": 5.01, "with_it": 5.41}, "wavenumbers_cm-1": "790i 25 32 35 56 64 65 74 83 116 126 169 225 334 368 396 408 412 426 444 447 450 478 493 511 549 558 634 669 751 781 795 847 873 946 979 1030 1074 1291 1319 1395 1422 1867 1983 1995 2041 2944 2953 2976 3004 3082", "to_the_nearest_spectators_Å": ["H7–H(l) 2.12", "H3–H(l) 2.13", "H7–H(l) 2.28"], "structure_Å": "Ru1 0.00 0.00 3.92; C2 0.00 -1.65 2.38; H3 0.24 -2.67 2.70; H4 -1.00 -1.52 1.95; C5 1.06 -0.73 2.10; C6 0.67 0.63 1.83; H7 -0.85 0.74 2.69; H8 1.51 1.33 2.01; C9 2.46 -1.14 1.92; H10 2.70 -2.13 2.36; H11 3.18 -0.39 2.28; C12 1.33 -0.84 5.10; O13 2.09 -1.34 5.80; C14 0.11 1.69 4.79; O15 0.17 2.73 5.28; C16 -1.65 -0.52 4.75; O17 -2.66 -0.85 5.19; Al(s) 0.21 1.01 -0.09; Al(s) 2.51 -1.11 -0.14; H(l) -2.90 0.40 2.25; H(l) -0.64 -4.53 2.14; H(l) -1.89 2.76 2.55"}}, "notes": ["In RPBE the reactant lies above the free molecule at this structure, so barriers and rates from that state mean little there."], "run_times": ["a search for a fragment's layers with the learned potential PET-MAD (214 atoms): 13,337 s on 16 vCPUs (Intel Xeon).", "anneals by molecular dynamics, and relaxations with a learned potential, and not DFT (166 atoms): 128 s on one shared H100.", "relaxations with a learned potential, and not DFT (166 atoms): 1 s on one shared H100.", "rev-vdW-DF2 relaxation of a slab in our DFT code, 4 runs (166 atoms): 156 to 810 s each on 16 vCPUs (AMD EPYC, Intel Xeon).", "rev-vdW-DF2 single point on a slab in our DFT code, with a search for lower electronic states, 4 runs (166 to 183 atoms): 52 to 573 s each on 16 vCPUs (AMD EPYC, Intel Xeon).", "a search for a fragment's poses with the learned potential PET-MAD (143 atoms): 1,227 s on 16 vCPUs (AMD EPYC).", "a search for a step's saddles with the learned potential PET-MAD, 2 runs (143 to 183 atoms): 2,115 to 2,965 s each on 16 vCPUs (AMD EPYC, Intel Xeon).", "a search for a fragment's poses among spectators with the learned potential PET-MAD (183 atoms): 1,480 s on 16 vCPUs (Intel Xeon).", "rev-vdW-DF2 search for a saddle and its ends in our DFT code, with the learned potential PET-MAD choosing the steps (183 atoms): 4,756 s on 16 vCPUs (Intel Xeon).", "r²SCAN+rVV10 single point on a slab in our DFT code, with a search for lower electronic states, 2 runs (166 to 183 atoms): 222 to 263 s each on 16 vCPUs (AMD EPYC).", "optB88-vdW single point on a slab in our DFT code, with a search for lower electronic states, 2 runs (166 to 183 atoms): 212 to 449 s each on 16 vCPUs (Intel Xeon).", "RPBE single point on a slab in our DFT code, with a search for lower electronic states, 2 runs (166 to 183 atoms): 119 to 192 s each on 16 vCPUs (AMD EPYC, Intel Xeon).", "rev-vdW-DF2 force constants of an adsorbate by finite differences in our DFT code, 3 runs (183 atoms): 1,410 to 2,966 s each on 16 vCPUs (Intel Xeon)."]}